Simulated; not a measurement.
{"material": "amorphous SiO₂/largely crystalline HfO₂ with an oxide layer of 50% La and 50% Pa", "family": "dipole layers between amorphous silica and largely crystalline hafnia", "design": {"dopant": "La", "codopant": "Pa", "share": 50}, "added_cations_1e14_per_cm2": {"La": 3.63, "Pa": 3.63}, "method": "Learned potentials made this structure. NEP89 quenched the two films, and PET-MAD relaxed them, and then, with every mass set to 25 u, melted the middle of the stack at 5000 K, held it at 3200 K for 4.5 ps, cooled it to 1400 K in 9 ps and then to 100 K, and relaxed it. r²SCAN at 500 eV (PAW, Γ point, dipole correction) then relaxed it for up to 12 steps, towards 0.12 eV/Å. Atoms tagged 0 stayed where the potentials put them, and those tagged 2 moved as one body. The undoped stacks' and crystalline oxides' values were calculated beforehand in the DFT code, with the same PAW files. A threshold shift is the vacuum step of a blank, which is the same stack with a layer of HfO₂, less this stack's.", "check_against_measurements": "This method missed its check: for six elements, differences between mean shifts were 0.32 V off, where 0.25 was allowed and predicting no change gives 0.44. That supports a large change's direction, and not its size. The other quantities are unchecked. No measured shift was compared for Pa.", "limits": "There is no silicon channel, gate metal or fixed charge, and the layer was put at the interface by hand. The potentials have no explicit long-range electrostatics. PET-MAD's energies favour large dipoles more than r²SCAN's do, so it probably exaggerates differences between layers. The slab's free faces can set its gap. The melt's height is fixed by an assumed volume for each oxide, which the added thickness mostly repeats.", "note": "This is one small glass. Its step scatters from glass to glass by 0.6 to 1.2 V, depending on the layer, so only the mean of many is a prediction. A state's shares are as the DFT code divides it among the atoms, and another division would give other shares.", "zero_of_the_shifts": "The blank only adds HfO₂ to HfO₂, which should shift nothing, yet its vacuum step lies 0.26 ± 0.05 V from that of the stack with no layer, for an unknown cause. So the zero of these shifts is unsure by about that much, and those from the blank were mostly more negative than the measured ones.", "threshold_shift_of_all_cells_V": {"mean": -0.387, "standard_error": 0.07, "cells": 128, "mean_from_the_stack_with_no_layer": -0.122}, "r2SCAN": {"vacuum_step_hafnia_less_silica_eV": -0.74, "slab_gap_eV": 2.881, "highest_filled_state_shares": {"O": 0.96, "Si": 0.0, "Hf": 0.04, "La": 0.0, "Pa": 0.0}, "lowest_empty_state_shares": {"O": 0.1, "Si": 0.0, "Hf": 0.01, "La": 0.0, "Pa": 0.88}, "threshold_shift_V": -0.868, "largest_force_left_eV_per_angstrom": 0.109, "dopants": {"La": {"effective_coordination_number": 5.63, "oxygen_bond_angstrom": 2.418, "share_of_its_oxygens_on_Si": 0.53, "share_of_its_oxygens_on_Hf": 0.47}, "Pa": {"effective_coordination_number": 5.04, "oxygen_bond_angstrom": 2.164, "share_of_its_oxygens_on_Si": 0.22, "share_of_its_oxygens_on_Hf": 0.74}}, "Si_O_Si_bridges": 43, "oxygens_on_one_Si": 10, "O_O_bonds": 0}, "structure_from_the_learned_potentials": {"cell_angstrom": [10.5, 10.5, 30.0], "elements": "O O O Si O Si O Si O O O Si Si O Si O Si O O Si O O O Si Si O O O Si Si O Si O Si O Si O Si O Si O O Si O Si O O O O Si O O O O O O O O O O Si O Si O Si O O O O O Si O Hf Hf O Hf O O O O O O Hf O Hf Hf O Hf O Hf O O O O O Hf Hf Hf O O Hf O Hf O O O O Hf Hf O O O Hf O O O Hf O O Hf O O O Hf O O O O O O Hf O Hf O O O Hf O O Hf O O Hf O O La O O O O Pa O O Pa O Pa O O O O La La O Pa O O O La", "tags": "111010011010001111101001000000111001010101100100101101010011110010001110222112122122121111221112111212121121212122121122212221212111212212121221111111111111111111111111", "positions_angstrom": [[2.491, 5.861, 10.17], [3.636, 1.682, 11.731], [4.579, 0.141, 9.961], [3.048, 6.274, 8.665], [5.771, 5.879, 10.162], [3.704, 4.766, 6.2], [3.866, 1.414, 7.71], [3.449, 0.15, 11.096], [0.461, 8.519, 12.252], [5.513, 8.206, 5.585], [2.511, 10.198, 16.086], [8.765, 9.824, 6.518], [5.03, 0.634, 8.527], [2.208, 0.648, 5.761], [4.305, 8.25, 12.957], [8.514, 1.616, 10.062], [5.664, 7.223, 9.24], [8.417, 8.484, 11.687], [0.623, 1.431, 9.013], [8.962, 6.721, 6.709], [3.542, 4.346, 11.981], [8.94, 5.704, 7.989], [10.147, 10.12, 5.673], [2.718, 5.755, 11.807], [7.987, 1.631, 8.504], [7.657, 6.452, 5.738], [0.04, 3.918, 9.146], [5.44, 9.821, 7.636], [5.764, 9.775, 6.029], [8.961, 4.293, 8.785], [4.211, 8.149, 14.543], [6.854, 8.927, 11.553], [2.072, 10.302, 10.365], [3.611, 1.467, 6.11], [2.461, 5.691, 5.597], [4.737, 4.488, 15.849], [8.666, 0.412, 7.708], [9.232, 1.755, 11.536], [1.766, 6.825, 7.844], [0.869, 10.36, 9.258], [6.324, 6.992, 7.783], [7.886, 4.374, 10.033], [3.706, 3.148, 10.934], [6.371, 1.542, 8.577], [6.106, 6.777, 6.177], [9.616, 0.288, 12.096], [8.414, 3.063, 7.855], [5.112, 5.533, 5.774], [3.814, 9.68, 12.324], [1.471, 6.856, 6.235], [6.318, 8.423, 10.098], [10.162, 9.503, 9.892], [4.819, 0.511, 5.433], [1.37, 6.608, 15.489], [8.879, 8.308, 7.114], [5.253, 3.306, 10.396], [3.632, 4.993, 7.82], [3.628, 3.132, 5.787], [3.615, 7.06, 12.146], [0.168, 2.548, 11.346], [9.834, 9.312, 11.477], [6.656, 10.47, 11.899], [1.202, 9.896, 6.18], [1.726, 8.403, 5.7], [6.411, 4.501, 10.766], [1.096, 9.805, 7.784], [4.09, 7.516, 8.863], [7.354, 10.024, 5.701], [8.324, 2.481, 12.627], [2.448, 3.064, 9.924], [0.85, 2.76, 9.895], [10.402, 6.494, 5.967], [4.133, 9.399, 24.133], [9.39, 9.394, 24.145], [5.28, 0.646, 24.567], [10.358, 2.592, 16.215], [5.295, 7.784, 17.192], [0.353, 2.394, 22.748], [7.198, 2.412, 14.99], [5.605, 5.898, 22.748], [5.276, 4.148, 24.562], [9.581, 7.889, 20.717], [4.129, 5.895, 24.132], [8.136, 2.394, 22.562], [1.089, 3.964, 18.93], [1.471, 0.646, 23.03], [7.088, 3.663, 20.465], [8.174, 9.207, 20.502], [9.765, 3.088, 19.55], [8.261, 4.32, 18.553], [0.356, 9.396, 22.75], [8.131, 5.897, 22.561], [7.034, 0.502, 20.939], [5.206, 3.4, 16.988], [8.714, 3.813, 16.705], [1.465, 7.644, 23.026], [1.877, 4.71, 15.076], [0.303, 7.23, 19.39], [6.86, 5.649, 18.352], [2.839, 0.65, 24.505], [6.437, 1.437, 16.652], [0.033, 7.64, 24.56], [8.794, 9.494, 17.025], [5.275, 7.646, 24.563], [3.027, 3.097, 18.719], [6.691, 7.87, 20.872], [8.094, 0.646, 24.523], [3.057, 5.963, 20.469], [4.13, 2.395, 24.135], [1.682, 4.415, 20.822], [2.878, 5.892, 22.543], [7.001, 10.091, 16.353], [1.467, 4.144, 23.027], [2.884, 9.407, 22.545], [1.584, 0.395, 20.755], [5.611, 9.399, 22.753], [8.251, 2.014, 20.43], [3.736, 3.62, 14.855], [2.836, 4.147, 24.501], [9.387, 2.391, 24.144], [0.35, 5.893, 22.744], [3.592, 5.559, 16.262], [8.09, 7.646, 24.518], [6.721, 4.146, 23.044], [0.032, 4.143, 24.562], [7.666, 8.629, 18.573], [2.883, 2.394, 22.544], [1.067, 4.175, 16.878], [2.836, 7.648, 24.495], [1.026, 1.873, 17.922], [0.724, 0.213, 18.961], [9.878, 5.526, 18.874], [9.385, 5.892, 24.144], [2.503, 9.675, 18.653], [8.089, 4.145, 24.518], [8.139, 9.404, 22.562], [6.1, 7.322, 18.95], [0.037, 0.643, 24.565], [9.327, 0.288, 19.69], [6.725, 0.647, 23.047], [4.642, 4.813, 20.089], [5.61, 2.396, 22.754], [6.72, 7.647, 23.045], [8.865, 8.223, 15.594], [10.21, 4.07, 14.581], [10.352, 7.213, 13.931], [6.072, 5.174, 15.211], [9.543, 0.779, 16.614], [1.955, 6.012, 18.773], [4.812, 1.026, 17.871], [8.022, 4.216, 14.245], [1.534, 2.277, 15.142], [8.242, 6.174, 13.902], [3.538, 9.735, 20.425], [4.395, 1.033, 20.524], [3.178, 1.516, 16.344], [4.221, 7.645, 19.802], [6.551, 4.35, 12.362], [1.593, 5.589, 12.967], [0.055, 8.828, 18.151], [5.926, 1.717, 13.04], [6.528, 7.621, 15.219], [1.765, 7.647, 20.85], [4.941, 2.88, 19.37], [7.26, 2.214, 18.475], [4.951, 1.118, 15.164], [5.957, 8.123, 12.709], [2.989, 7.874, 16.663]]}, "structure_after_r2SCAN": {"cell_angstrom": [10.5, 10.5, 30.0], "elements": "O O O Si O Si O Si O O O Si Si O Si O Si O O Si O O O Si Si O O O Si Si O Si O Si O Si O Si O Si O O Si O Si O O O O Si O O O O O O O O O O Si O Si O Si O O O O O Si O Hf Hf O Hf O O O O O O Hf O Hf Hf O Hf O Hf O O O O O Hf Hf Hf O O Hf O Hf O O O O Hf Hf O O O Hf O O O Hf O O Hf O O O Hf O O O O O O Hf O Hf O O O Hf O O Hf O O Hf O O La O O O O Pa O O Pa O Pa O O O O La La O Pa O O O La", "tags": "111010011010001111101001000000111001010101100100101101010011110010001110222112122122121111221112111212121121212122121122212221212111212212121221111111111111111111111111", "positions_angstrom": [[2.467, 5.866, 10.14], [3.623, 1.727, 11.694], [4.56, 0.143, 9.95], [3.048, 6.274, 8.665], [5.753, 5.883, 10.146], [3.704, 4.766, 6.2], [3.866, 1.414, 7.71], [3.425, 0.196, 11.076], [0.52, 8.585, 12.19], [5.513, 8.206, 5.585], [2.5, 10.308, 15.784], [8.765, 9.824, 6.518], [5.03, 0.634, 8.527], [2.208, 0.648, 5.761], [4.343, 8.293, 12.86], [8.556, 1.639, 10.045], [5.662, 7.228, 9.227], [8.462, 8.506, 11.652], [0.666, 1.475, 8.905], [8.962, 6.721, 6.709], [3.605, 4.382, 11.915], [8.94, 5.704, 7.989], [10.147, 10.12, 5.673], [2.786, 5.79, 11.742], [7.987, 1.631, 8.504], [7.657, 6.452, 5.738], [0.04, 3.918, 9.146], [5.44, 9.821, 7.636], [5.764, 9.775, 6.029], [8.961, 4.293, 8.785], [4.242, 8.16, 14.435], [6.91, 8.966, 11.466], [2.044, 10.369, 10.357], [3.611, 1.467, 6.11], [2.461, 5.691, 5.597], [4.762, 4.566, 15.717], [8.666, 0.412, 7.708], [9.294, 1.776, 11.507], [1.766, 6.825, 7.844], [0.864, 10.413, 9.229], [6.324, 6.992, 7.783], [7.886, 4.392, 10.022], [3.721, 3.174, 10.876], [6.371, 1.542, 8.577], [6.106, 6.777, 6.177], [9.614, 0.322, 12.13], [8.414, 3.063, 7.855], [5.112, 5.533, 5.774], [3.804, 9.723, 12.291], [1.471, 6.856, 6.235], [6.369, 8.43, 10.029], [10.132, 9.609, 9.876], [4.819, 0.511, 5.433], [1.376, 6.703, 15.349], [8.879, 8.308, 7.114], [5.262, 3.302, 10.324], [3.632, 4.993, 7.82], [3.628, 3.132, 5.787], [3.697, 7.091, 12.028], [0.264, 2.49, 11.296], [9.861, 9.37, 11.461], [6.729, 10.52, 11.728], [1.202, 9.896, 6.18], [1.726, 8.403, 5.7], [6.4, 4.505, 10.718], [1.096, 9.805, 7.784], [4.09, 7.516, 8.863], [7.354, 10.024, 5.701], [8.416, 2.585, 12.56], [2.48, 3.102, 9.858], [0.892, 2.766, 9.834], [10.402, 6.494, 5.967], [4.212, 9.495, 23.881], [9.469, 9.49, 23.893], [5.359, 0.742, 24.315], [10.408, 2.654, 16.039], [5.306, 7.907, 17.051], [0.433, 2.49, 22.497], [7.174, 2.483, 14.826], [5.684, 5.994, 22.496], [5.355, 4.245, 24.31], [9.675, 8.01, 20.48], [4.208, 5.992, 23.88], [8.215, 2.49, 22.31], [1.177, 4.038, 18.729], [1.55, 0.742, 22.779], [7.24, 3.794, 20.162], [8.235, 9.296, 20.264], [9.868, 3.098, 19.22], [8.33, 4.424, 18.341], [0.436, 9.492, 22.498], [8.21, 5.994, 22.31], [7.121, 0.601, 20.692], [5.272, 3.528, 16.878], [8.735, 3.828, 16.491], [1.545, 7.741, 22.775], [1.902, 4.818, 14.92], [0.376, 7.306, 19.172], [7.035, 5.821, 17.986], [2.919, 0.747, 24.254], [6.459, 1.467, 16.451], [0.112, 7.736, 24.308], [8.85, 9.544, 16.816], [5.354, 7.742, 24.312], [3.102, 3.195, 18.55], [6.776, 7.943, 20.64], [8.173, 0.742, 24.272], [3.166, 6.044, 20.231], [4.209, 2.492, 23.883], [1.763, 4.506, 20.6], [2.958, 5.989, 22.292], [7.071, 10.148, 16.11], [1.546, 4.24, 22.776], [2.964, 9.503, 22.293], [1.632, 0.446, 20.456], [5.69, 9.495, 22.502], [8.342, 2.086, 20.171], [3.755, 3.642, 14.772], [2.915, 4.243, 24.249], [9.467, 2.488, 23.893], [0.43, 5.989, 22.493], [3.621, 5.655, 16.072], [8.169, 7.743, 24.266], [6.8, 4.243, 22.792], [0.112, 4.239, 24.311], [7.693, 8.715, 18.342], [2.962, 2.49, 22.292], [1.104, 4.241, 16.7], [2.916, 7.744, 24.244], [1.183, 1.914, 17.614], [0.764, 0.278, 18.652], [9.944, 5.598, 18.688], [9.464, 5.988, 23.892], [2.536, 9.71, 18.391], [8.169, 4.241, 24.266], [8.219, 9.5, 22.31], [6.164, 7.375, 18.746], [0.116, 0.739, 24.313], [9.391, 0.35, 19.418], [6.804, 0.743, 22.796], [4.763, 4.931, 19.784], [5.689, 2.492, 22.502], [6.799, 7.743, 22.793], [8.921, 8.25, 15.418], [10.229, 4.283, 14.428], [10.325, 7.183, 13.772], [6.083, 5.231, 15.047], [9.652, 0.817, 16.463], [2.03, 6.093, 18.557], [4.798, 1.143, 17.602], [8.056, 4.278, 14.13], [1.507, 2.381, 14.884], [8.188, 6.227, 13.739], [3.536, 9.77, 20.18], [4.43, 1.074, 20.241], [3.179, 1.614, 16.052], [4.298, 7.726, 19.627], [6.522, 4.31, 12.307], [1.659, 5.634, 12.88], [0.116, 8.867, 17.901], [5.989, 1.763, 12.883], [6.564, 7.657, 15.104], [1.869, 7.763, 20.6], [5.009, 2.927, 19.136], [7.27, 2.235, 18.269], [4.969, 1.169, 14.956], [5.99, 8.204, 12.619], [2.992, 7.995, 16.493]]}, "run_times": ["melt and quench of 2 cells with the learned potential PET-MAD, 64 runs (168 atoms): 1,933 to 6,230 s each on 4 vCPUs (AMD EPYC, Intel Xeon).", "r²SCAN relaxation, 128 runs (168 atoms): 371 to 2,107 s each on 16 vCPUs (AMD EPYC, Intel Xeon).", "HSE06 single point, 4 runs (168 atoms): 621 to 896 s each on 16 vCPUs (AMD EPYC, Intel Xeon)."]}